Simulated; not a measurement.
{"formula": "MgIn5Se8", "space_group": "F-43m", "property": "electric field gradients and quadrupole couplings", "method": {"name": "r²SCAN+rVV10", "program": "dft", "known_error": "In our tests on 74 crystals, 83 quadrupole couplings of various elements lay typically 10% from the measured ones, and within 25% four times in five, though small ones can be far off."}, "notes": ["The gradients are for atoms at rest. Vzz is the tensor's principal value of largest size. A coupling is the size of eQVzz/h, for the isotope's tabulated quadrupole moment Q (Stone, IAEA, INDC(NDS)-0833, 2021). A site's number counts its element's sites in the structure's order.", "Spin–orbit coupling is left out, which can move the gradients at and beside In. In our tests it moved some heavy elements' by next to nothing, and Bi's in Bi₂Se₃ by over half."], "caution": "Some of these results are doubtful; see the notes after them.", "structure": {"cell": {"a": 11.39}, "sites": [["Mg", "4a", 0, 0, 0], ["In", "4c", 0.25, 0.25, 0.25], ["In", "16e", 0.6275, 0.6275, 0.6275], ["Se", "16e", 0.3836, 0.3836, 0.3836], ["Se", "16e", 0.8688, 0.8688, 0.8688]], "relaxed_in": "r²SCAN+rVV10", "starting_structure": "a calculated one from the Alexandria database"}, "values": {"sites": {"Mg": {"Vzz_1e21_V_per_m2": 0.0}, "In1": {"Vzz_1e21_V_per_m2": 0.0}, "In2": {"Vzz_1e21_V_per_m2": -1.02, "asymmetry": 0.0, "Vzz_axis": "along ⟨111⟩", "isotope": "115In", "quadrupole_coupling_size_MHz": 19.1, "highest_NQR_line_MHz": 3.19}, "Se1": {"Vzz_1e21_V_per_m2": 14.4, "asymmetry": 0.0}, "Se2": {"Vzz_1e21_V_per_m2": 0.34, "asymmetry": 0.0}}}, "ground_state": {"method": "r²SCAN+rVV10", "program": "dft", "energy_above_hull_meV_per_atom": 32, "magnetic_order": "none"}, "notes_on_the_results": {"notes": ["By Löwdin's projections, In2's p orbital along the axis of Vzz holds 0.52 electrons, and the two across it 0.53 each on average. These counts move charge from anions to cations, so they compare only between sites with like neighbours, and to about 0.03 electron. In our tests an imbalance of under 0.2 electron followed the gradient poorly.", "At Se1 and Se2, a coarser mesh of k-points may change the gradient by up to a quarter, or by 0.04 × 10²¹ V/m² where it is small.", "The remaining notes are on the crystal's structure and ground state.", "The ground state's Fermi level lies about 1.7 eV above a gap of about 0.3 eV, with 1 electron between them for every 14 atoms."]}, "run_times": {"this_property": ["r²SCAN+rVV10 single point with electric field gradients (14 atoms, 8×8×8 k-mesh): 14 s on 16 vCPUs (Intel Xeon).", "r²SCAN+rVV10 single point with electric field gradients (14 atoms, 6×6×6 k-mesh): 33 s on 4 vCPUs (Intel Xeon).", "r²SCAN+rVV10 single point (14 atoms, 6×6×6 k-mesh): 34 s on 4 vCPUs (Intel Xeon).", "Together these used 8.2 vCPU-minutes."]}}